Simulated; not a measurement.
{"formula": "Ba3MoN4", "space_group": "Pbca", "property": "band gap", "method": {"name": "HSE06, without phonons or spin–orbit coupling, but for the values that name the coupling", "program": "dft", "known_error": "In our tests on 150 semiconductors to which it gave 1 to 4 eV, HSE06 missed the measured gap by 0.3 eV on average, and was up to about 1 eV too narrow in ionic ones."}, "notes": ["HSE06's band edges were sought on its k-mesh, at points where the ground state's bands lie at or near their edges, and where its own levels pointed to a narrower gap. So a place that symmetry doesn't fix is usually taken from those bands, and is only rough.", "Coordinates of k are in the reciprocal axes of the conventional cell."], "structure": {"cell": {"a": 10.399, "b": 12.175, "c": 10.877}, "sites": [["Ba", "8c", 0.0313, 0.1054, 0.1256], ["Ba", "8c", 0.1252, 0.643, 0.0287], ["Ba", "8c", 0.1997, 0.1192, 0.7213], ["Mo", "8c", 0.198, 0.114, 0.4041], ["N", "8c", 0.0728, 0.0162, 0.3477], ["N", "8c", 0.1209, 0.2186, 0.5036], ["N", "8c", 0.1895, 0.5366, 0.5059], ["N", "8c", 0.2113, 0.6774, 0.273]], "relaxed_in": "r²SCAN", "starting_structure": "a calculated one from the Materials Project"}, "values": {"band_gap_eV": 2.8, "gap_type": "direct", "valence_top_at": "near k = (0, 0.17, 0)", "conduction_bottom_at": "near k = (0, 0.17, 0)", "least_direct_gap_eV": 2.8, "band_gap_with_spin_orbit_eV": 2.8}, "ground_state": {"method": "r²SCAN", "program": "dft", "energy_above_hull_meV_per_atom": 0, "band_gap_eV": 2.14, "magnetic_order": "none"}, "notes_on_the_results": {"notes": ["Spin–orbit coupling doesn't change the gap in r²SCAN on this structure, and so is taken not to change HSE06's."]}, "run_times": {"this_property": ["HSE06 single point with band energies (64 atoms, 4 k-points, bands at 7 k-points): 3.9 min on 32 vCPUs (AMD EPYC).", "r²SCAN+SOC single point with band energies (64 atoms, 8 k-points, with a search for the band edges over many further k-points): 2.8 min on 16 vCPUs (AMD EPYC).", "Together these used 2.8 vCPU-hours.", "Of these, the runs added for a study of the band edges with spin–orbit coupling (methods run: r²SCAN+SOC) used 44 vCPU-minutes.", "A calculation may also rest on runs that weren't added for it."]}}